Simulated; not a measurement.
{"formula": "Ca4SnBiH", "space_group": "Cmcm", "property": "Bader charges", "method": {"name": "r²SCAN+rVV10, with Bader's analysis of the density", "program": "our DFT code", "known_error": "In our tests on over 100 crystals, our DFT code's and VASP's mean charges of an element differed by 0.01 e in the median, and by about 0.3 e at most, in perchlorates, where our DFT code's match a calculation with all the electrons."}, "notes": ["Sites are numbered by element in the order of the structure's list, and are given only where an element's atoms differ by 0.05 e or more.", "A Bader charge is not an oxidation state: in a salt it's usually smaller, and in an alloy it also counts how the atoms share the space.", "Our own script averages the atoms' charges, and gives any maximum of the density on a bond between two like atoms of a non-metal or metalloid to those atoms.", "The values leave out spin–orbit coupling.", "The remaining notes are on the crystal's structure and ground state.", "Without spin–orbit coupling, the gap in r²SCAN+rVV10 of a compound of Pb, Bi or Po can be far wider than the real one, as it is in PbTe and Bi₂Te₃."], "values": {"mean_charges_e": {"Ca": 1.35, "Sn": -2.49, "Bi": -2.09, "H": -0.84}, "charges_of_unlike_sites_e": {"Ca1": 1.39, "Ca2": 1.4, "Ca3": 1.31}, "mean_basin_volumes_Å3": {"Ca": 15.9, "Sn": 57.8, "Bi": 56.3, "H": 12.9}}, "structure": {"cell": {"a": 6.708, "b": 17, "c": 6.685}, "sites": [["Ca", "4c", 0, 0.0669, 0.25], ["Ca", "4c", 0, 0.4229, 0.25], ["Ca", "8d", 0.25, 0.25, 0], ["Sn", "4c", 0, 0.88, 0.25], ["Bi", "4c", 0, 0.6143, 0.25], ["H", "4c", 0, 0.264, 0.25]], "relaxed_in": "r²SCAN+rVV10", "starting_structure": "a calculated one from the Alexandria database"}, "ground_state": {"method": "r²SCAN+rVV10", "program": "our DFT code", "energy_above_hull_meV_per_atom": 17, "magnetic_order": "none"}, "notes_on_the_results": {"notes": ["The remaining notes are on the crystal's structure and ground state.", "Spin–orbit coupling takes the ground state's density of states at the Fermi level from 0.00 to 0.04 per eV per atom."]}, "run_times": {"this_property": ["Our DFT code, r²SCAN+rVV10 single point with Bader charges (14 atoms, 120 k-points): 10 s on 16 vCPUs (Intel Xeon)."]}}